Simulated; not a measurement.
{"formula": "Al2O3", "space_group": "C2/m", "property": "point defect", "of": {"defect": "Ti on Al's site", "site": ["Al", "4i", 0.342, 0, 0.1828]}, "method": {"name": "r²SCAN supercell at one k-point, searched from several starting structures in PBEsol, relaxed in VASP, given its energies by single points in our DFT code, corrected for its size, and set against HSE06's band edges, with VASP's changes of energy in a larger supercell of 190 atoms", "program": "VASP 6.6.1 for the supercells' structures, with our DFT code for their energies, our DFT code for the band edges and the permittivity, and pydefect 0.10.1 for the correction", "known_error": "Twenty-nine levels of Ti to Cu, nearly all in tetrahedral semiconductors, were 0.2 eV from measured ones on average, but both in gaps of over 3.5 eV were 0.8 too high; formation energies were 0.5 eV off for Schottky and Frenkel pairs, nearly all in halides, and a like calculation of neutral oxygen vacancies was 0.8 eV off; those tests had no larger supercell. All those tests but the oxygen vacancies' had VASP's energies for the supercells, and not our DFT code's. The cells weren't relaxed again in our DFT code, which would usually change the energies only slightly. A capture's relaxation and emission peak are more sensitive to that."}, "notes": ["Where Ti has a partly filled d or f shell, its levels are less sure, since r²SCAN misplaces such a shell.", "Each charge's spin was chosen at a k-point that splits degenerate levels, and in PBEsol unless another came close there, so a higher one may be the true one. Only the nearest neighbours are listed, so longer bonds may be left out. An element's sites are numbered in the order in which the structure lists them. HSE06 often makes so wide a gap too narrow, by a few tenths of an eV or, in the widest, by over 2 eV, so levels may lie further from one edge or both than is given, and one just inside the true gap may be missed. The edges' error also passes into the formation energies of charged states, and of those with a shallow or localised carrier.", "The remaining notes are on the crystal's structure and ground state.", "A real form can lie above another if it is made at high pressure or temperature. DFT can also misrank two forms, as r²SCAN puts rutile above anatase, and hcp Co above bcc.", "The gap in r²SCAN is typically 20 to 30% too narrow, by our tests."], "caution": "Some of these results are doubtful; see the notes after them.", "values": {"host_band_gap_eV": 6.56, "stable_charges": [1, 0, -1], "transition_levels": [{"charges": "+1/0", "above_valence_band_eV": 3.73, "below_conduction_band_eV": 2.83}, {"charges": "0/-1", "above_valence_band_eV": 5.97, "below_conduction_band_eV": 0.6}], "formation_energy_with_fermi_level_at_valence_band_top_eV": {"+1": -3.15, "0": 0.58, "-1": 6.55, "-2": 13.9}, "formation_energy_with_fermi_level_in_mid_gap_eV": 0.13, "growth_for_these_energies": {"favours_the_defect": "most", "chemical_potentials_from_elements_at_0_K_eV": {"Ti": -1.0, "Al": -1.31}, "in_equilibrium_with": ["solid Ti₂O₃ from the Materials Project"]}, "unpaired_electrons": {"+1": 0, "0": 1, "-1": 2}, "capture_of_a_carrier": {"charge_before": 0, "captures": "hole", "zero_phonon_line_eV": 3.73, "relaxation_energy_eV": 1.14, "mean_phonon_energy_meV": 86, "huang_rhys_factor": 13.3, "classical_barrier_to_nonradiative_capture_eV": 1.47, "emission_peak_if_radiative_eV": 2.59, "emission_width_at_300_K_eV": 0.76}}, "structure": {"cell": {"a": 11.809, "b": 2.91, "c": 5.62, "beta": 104.05}, "sites": [["Al", "4i", 0.0904, 0, 0.2957], ["Al", "4i", 0.342, 0, 0.1828], ["O", "4i", 0.1606, 0, 0.6089], ["O", "4i", 0.1735, 0, 0.067], ["O", "4i", 0.4952, 0, 0.7573]], "relaxed_in": "r²SCAN", "starting_structure": "a measured one from the Crystallography Open Database"}, "ground_state": {"method": "r²SCAN", "program": "our DFT code", "energy_above_hull_meV_per_atom": 21, "magnetic_order": "none"}, "notes_on_the_results": {"notes": ["Charges from +1 to −3 were calculated, in a supercell of 100 atoms whose images lie 10.2 Å apart. There, at one mean-value k-point, away from Γ, VASP relaxed 60 defect structures with PBEsol, and then, with r²SCAN, the best at each charge that the defect held. A relaxation stops, often at its first step in the second functional, once it is predicted to gain under 4 meV more in the first or 8 meV in the second, and that gain is counted. One that runs out of steps may have up to 50 meV left. The size correction (after Kumagai and Oba) uses a static permittivity of 8.0 to 8.5 by axis. Each of two sites of Al had its own search through the charges. The numbers here are for the site Al2, on which the defect costs least in r²SCAN, to within 0.05 eV, at a charge of 0.", "Aligned by the mean electrostatic potential, HSE06's valence-band top lies 0.91 eV below r²SCAN's, and its conduction-band bottom 0.09 eV above r²SCAN's, whose gap is 5.56 eV with the supercell's settings. Unless it is said below, a deep level stays put while those edges move, so its depth changes by that edge's shift.", "The formation energies and levels are from single points in our DFT code with r²SCAN, at the same k-point, on the structures that VASP relaxed: the perfect cell's and the defect's at charges of +1, 0, −1, −2 and −3. The elements' energies are our DFT code's too, as the chemical potentials are. The structures, the spins, the orbitals that decide which states count, the changes in the larger supercell and the relaxation that follows a capture are VASP's. So are r²SCAN's own gap and band edges above, and the energy by which the perfect crystal traps a carrier, which therefore compares only roughly with the energies here. Any other structure's energy is VASP's, plus the two codes' difference at the nearest of those charges.", "With r²SCAN, VASP also relaxed the states that are stable or nearly so in a larger supercell, of 190 atoms whose images lie 12.9 Å apart, and corrected them likewise. That changed their energies by −0.02 eV at +1, −0.02 eV at 0 and −0.06 eV at −1. The results include those changes, while the structures, the relaxation that follows a capture and any other state's energy are the first cell's. Counting from the valence-band top, the first cell alone gave (+1/0) at 3.73 eV; (0/−1) at 6.00 eV.", "At a charge of +1, it has 6 O at 1.87 to 2.08 Å, where Al had 6 O at 1.87 to 2.00 Å. At a charge of 0, with one unpaired electron and 95% of the atoms' spin on one Ti, it has 6 O at 1.95 to 2.13 Å, where Al had 6 O at 1.87 to 2.00 Å. At a charge of −1, with two unpaired electrons and 96% of the atoms' spin on one Ti, it has 6 O at 2.04 to 2.20 Å, where Al had 6 O at 1.87 to 2.00 Å.", "At a charge of 0 the defect can capture a hole from the valence-band top, which frees 3.73 eV. The atoms then move, by 1.2 amu^½ Å in mass-weighted distance, and give 1.14 eV to phonons, so the emission peaks at 2.59 eV. Of that relaxation, 0.42 eV is the correction for the cell's size, mostly for the ions' polarisation beyond it. The motion and its forces are only those within the cell. By the forces that set off that motion, the phonons' mean energy is 86 meV, and so the Huang–Rhys factor is 13. That makes the band 0.74 eV wide at half its height in the cold, and 0.76 eV at 300 K. The two states' parabolas cross 1.5 eV up, which is the classical barrier to capture without light. Any error in HSE06's gap passes into these energies. Stiff modes rule the phonons' mean energy, so the Huang–Rhys factor is a lower bound. This isn't the light of a transition within Ti's own d or f shells, which wasn't calculated. The hole is taken from its band's edge, though by this method it first traps itself in this crystal, by 0.68 eV, which would lower the zero-phonon line by as much. In our tests in GaN, this method's emission peaks were 0.15 to 0.9 eV too low.", "The levels on the other site are only for information, and are from r²SCAN's energies in the first supercell, counted from HSE06's valence-band top. On Al1 it costs 0.30 eV more in mid-gap, and has (+1/0) at 4.16 eV; (0/−1) at 6.47 eV, though that isn't settled. On Al1 the levels aren't settled, since at a charge of −1 a run didn't finish or didn't settle. So a lower state on another site may have been missed.", "With the Fermi level at the valence-band top, the formation energy is 21.27 eV at a charge of −3. By these runs that charge is never stable, and in a larger cell the defect may not keep it.", "O₂ is taken as no richer than at 1000 K and 1 bar, and all else is at 0 K. With the Fermi level less than 3.15 eV above the valence-band top, or less than 0.01 eV below the conduction-band bottom, its energy is below zero, so it would form until it had pushed the Fermi level back.", "The remaining notes are on the crystal's structure and ground state.", "The crystal lies 21 meV per atom above another structure of this formula, a measured one (COD 2300448) in space group R-3c."]}, "run_times": {"this_property": ["Our DFT code, r²SCAN single point, 7 runs: from 4 s (10 atoms, 96 k-points) to 85 s (100 atoms, 1 k-point, spin-polarised, charged cell) on 4 vCPUs, summing to 6.0 min.", "Our DFT code, HSE06 single point with band energies (10 atoms, 80 k-points, bands at 3 k-points): 26 s on 16 vCPUs (AMD EPYC).", "Our DFT code, r²SCAN single point with band energies (10 atoms, 200 k-points, bands at 4 k-points): 7 s on 4 vCPUs (AMD EPYC).", "Our DFT code, r²SCAN DFPT Γ-point phonons, permittivity and Born charges with their ground state (10 atoms, 96 k-points, further k-points of its own for the field's response): 26 s on 4 vCPUs (Intel Xeon 6975P-C).", "pydefect, finite-size charge corrections, 67 runs: 2 to 3 s each on 4 vCPUs, summing to 2.5 min.", "Its runs, timed or not, include those on the perfect crystal, and any on an element, but not those behind its hull of competing phases."]}}